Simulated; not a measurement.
{"formula": "CeFeCl6", "space_group": "C2/m", "property": "one free layer's structure and bands, and the energy to peel it off the crystal", "method": {"name": "r²SCAN+U+rVV10 (U = 2.5 eV on Fe), with HSE06 for the gap that is marked so", "program": "dft", "known_error": "Layers with moments or a Hubbard U are all but untested against measurement, and in our tests of r²SCAN+rVV10 on others its exfoliation energies lay within the wide scatter of measurements for three crystals and 35% under the one measurement for a fourth, the gaps of 11 monolayers were on average a fifth narrower than tunnelling spectra give on a substrate (which itself narrows them), and the ionisation energies of three dichalcogenides were within 0.15 eV of the usual values on a substrate, so that with the narrow gaps their affinities came out 0.4 to 0.6 eV too large, while wide-gap BN's ionisation energy was 1.5 eV too small. Those tests were all without HSE06."}, "notes": ["The gap is called direct or indirect in the zone of the layer's magnetic cell.", "The layer's gap and levels depend on the Hubbard U, and on the program: in our tests on three such layers, two programs' gaps differed by 0.03 to 0.5 eV.", "The layer's values leave out spin–orbit coupling.", "The free layer keeps the order of spins that it has within the crystal, and no other was tried.", "The shortest contact between the crystal's layers is Cl–Cl.", "The layer was relaxed with about 14 Å of vacuum between its images, keeping its symmetry, and wasn't tested for distortions or unstable vibrations. Its cell is converged to about 0.3% by its stress, with any steps made between relaxations in fixed cells.", "The space group and the ground state are the bulk crystal's, as are the sizes of the errors in the later notes, though their warnings about the method hold for the layer too.", "The remaining notes are on the crystal's structure and ground state.", "In our tests on five chlorides and bromides, the gap in r²SCAN with a U was up to 1.5 eV too narrow.", "r²SCAN+U+rVV10 can choose the wrong magnetic order, or give one to a crystal that really has none."], "caution": "Some of these results are doubtful; see the notes after them.", "values": {"exfoliation_energy_meV_per_Å2": 13.2, "exfoliation_energy_meV_per_atom": 62, "layer_band_gap_eV": 0.8, "layer_gap_is_direct": true, "layer_valence_top_at": "S", "layer_conduction_bottom_at": "S", "layer_band_gap_hse06_eV": 1.66, "layer_ionisation_energy_eV": 7.44, "layer_electron_affinity_eV": 6.64, "layer_magnetic_order": "antiferromagnetic", "layer_thickness_between_outermost_nuclei_Å": 3.55, "layer_strain_when_freed_percent": {"least": -0.4, "greatest": 0.0}, "layer_spacing_in_the_crystal_Å": 5.48, "shortest_contact_between_layers_Å": 3.65}, "structure": {"free_layer": {"layer_group_in_its_standard_setting": "cmmm", "cell": {"a": 7.376, "b": 10.178, "gamma": 90.01}, "columns": ["element", "x", "y", "height_Å", "moment_within_its_sphere_μB"], "atoms": [["Ce", 0.0, 0.5, 0.0, -0.1], ["Ce", 0.5, 0.0, 0.0, 0.1], ["Fe", 0.0, 0.0, 0.0, -3.64], ["Fe", 0.5, 0.5, 0.0, 3.64], ["Cl", 0.2365, 0.0007, -1.774, -0.03], ["Cl", 0.2635, 0.4993, -1.774, 0.03], ["Cl", 0.7365, 0.5007, -1.774, 0.03], ["Cl", 0.7635, 0.9993, -1.774, -0.03], ["Cl", 0.0007, 0.7586, 0.0, -0.03], ["Cl", 0.4993, 0.7414, 0.0, 0.03], ["Cl", 0.5007, 0.2586, 0.0, 0.03], ["Cl", 0.9993, 0.2414, 0.0, -0.03], ["Cl", 0.2365, 0.0007, 1.774, -0.03], ["Cl", 0.2635, 0.4993, 1.774, 0.03], ["Cl", 0.7365, 0.5007, 1.774, 0.03], ["Cl", 0.7635, 0.9993, 1.774, -0.03]], "relaxed_in": "r²SCAN+U+rVV10 (U = 2.5 eV on Fe)"}, "bulk_crystal": {"cell": {"a": 6.3, "b": 10.965, "c": 6.291, "beta": 107.92}, "sites": [["Ce", "2a", 0, 0, 0], ["Fe", "2d", 0, 0.5, 0.5], ["Cl", "4i", 0.255, 0, 0.7381], ["Cl", "8j", 0.233, 0.3391, 0.7393]], "relaxed_in": "r²SCAN+U+rVV10 (U = 2.5 eV on Fe)", "starting_structure": "a calculated one from the Alexandria database"}}, "ground_state": {"method": "r²SCAN+U+rVV10", "program": "dft", "energy_above_hull_meV_per_atom": 75, "magnetic_order": "antiferromagnetic"}, "notes_on_the_results": {"notes": ["Where the edges lie is less sure than the gap, since other valleys may come close.", "In HSE06, by the DFT code, at the same positions and without spin–orbit coupling, the layer's gap is 1.66 eV. The crystal's gap in HSE06 is 1.61 eV.", "The cell given is the layer's magnetic one, with 2 times the area of its chemical cell.", "Its electrons with a Hubbard U keep the orbitals that they fill in the crystal."]}, "run_times": {"this_property": ["r²SCAN+U+rVV10 single point, 7 runs (16 atoms, spin-polarised): from 48 s (105 k-points) to 3.7 min (15 k-points, cell with vacuum) on 16 vCPUs (Intel Xeon), summing to 11 min.", "r²SCAN+U+rVV10 relaxation in a fixed cell, 5 runs (16 atoms, 15 k-points, spin-polarised, cell with vacuum): from 5.3 min (2 steps) to 18 min (3 steps) on 16 vCPUs (Intel Xeon), summing to 50 min.", "r²SCAN+U+rVV10 single point with band energies, 2 runs (16 atoms, 15 k-points, spin-polarised, cell with vacuum): 7.2 min (bands at 87 k-points) and 8.3 min (bands at 92 k-points) on 16 vCPUs (Intel Xeon).", "HSE06 single point with band energies (16 atoms, 4 k-points, bands at 4 k-points, spin-polarised, cell with vacuum): 22 min on 32 vCPUs (Intel Xeon).", "HSE06 single point with band energies (16 atoms, 18 k-points, bands at 3 k-points, spin-polarised): 7.5 min on 16 vCPUs (Intel Xeon).", "Together these used 34 vCPU-hours."]}}